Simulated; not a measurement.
{"formula": "GaAl3P4", "space_group": "P-43m", "property": "a dopant's or impurity's charge states, levels and formation energy", "of": {"defect": "Ba on Ga's site"}, "series": ["Guests on Ga's site in GaAl3P4 (P-43m)", "Ba on Ga's site in different crystals"], "results": {"r²SCAN": {"method": {"name": "r²SCAN supercell at one k-point, searched from several starting structures in PBEsol, corrected for its size, and set against HSE06's band edges, with the energies of the states that are stable or nearly so from a larger supercell of 96 atoms", "program": "VASP 6.6.1 for the supercells and the alignment of the band edges, and our DFT code for the host's permittivities, gap in HSE06 and competing phases, with our own scripts for the search, the relaxations and the size correction", "known_error": "As it's run here, 23 levels of single acceptors were 0.20 eV from measured ones on average, or 48% of their mean depth, and mostly too deep. It gave no value for 1 more, which may be the harder ones. The tests of the method as it's run here weren't blind: the calculation, and our rules for which values count, were refined after results on those cases had been seen, though nothing was fitted to them. With earlier builds and no larger supercell, a blind test missed our pass mark on 15 acceptors, whose depths were 0.20 eV from measured ones on average (75% of the mean depth), and mostly too large. Formation energies were checked only for 8 interstitial 3d metals in Si, and were 0.43 eV (16%) from measured ones on average, and mostly too low.", "formation_energies": "They are VASP's, all raised by 0.01 eV, which is our DFT code's difference from it on single points at a charge of −1, each with its own elements. That is because VASP's PAW files here are lighter."}, "values": {"host_band_gap_in_HSE06_eV": 2.31, "stable_charges": [1, 0, -1], "transition_levels": [{"charges": "+1/0", "above_valence_band_eV": 0.46, "below_conduction_band_eV": 1.85}, {"charges": "0/-1", "above_valence_band_eV": 1.08, "below_conduction_band_eV": 1.23}], "formation_energy_with_fermi_level_at_valence_band_top_eV": {"+2": 3.42, "+1": 3.38, "0": 3.84, "-1": 4.92}, "formation_energy_with_fermi_level_in_mid_gap_eV": 3.76, "growth_for_these_energies": {"favours_the_defect": "most", "chemical_potentials_from_elements_at_0_K_eV": {"Ba": -2.41, "Ga": -0.74}, "in_equilibrium_with": ["solid GaP from the Materials Project", "solid AlP from the Materials Project", "solid BaP₃ from the Materials Project", "solid Ba₃Al₃P₅ from the Materials Project"]}, "unpaired_electrons": {"+1": null, "0": 1, "-1": 0}}, "bader_charges": {"method": "Bader's partition of r²SCAN's density in our DFT code, on VASP's structures and spins, in units of e. They are usually much smaller than formal charges.", "by_the_cell's_charge": {"+1": {"guest": 1.3, "atom_that_it_replaces": 0.93, "nearest_neighbours": [{"element": "P", "count": 4, "mean_charge": -1.89, "in_the_perfect_crystal": -1.89}]}, "0": {"guest": 1.31, "atom_that_it_replaces": 0.93, "nearest_neighbours": [{"element": "P", "count": 4, "mean_charge": -2.01, "in_the_perfect_crystal": -1.89}]}, "−1": {"guest": 1.3, "atom_that_it_replaces": 0.93, "nearest_neighbours": [{"element": "P", "count": 4, "mean_charge": -2.14, "in_the_perfect_crystal": -1.89}]}}}, "second_code": {"method": "Our DFT code repeated the stable states in r²SCAN as single points on VASP's structures and spins, with its own PAW files and its own energies of the elements. It then searched each for a lower electronic state, with the spin free and the atoms held. The structures, the band edges, any change in a larger supercell and any hydrogen-like estimate are taken from the first calculation, so those aren't checked.", "levels_above_valence_band": {"(+1/0)": {"VASP_eV": 0.46, "dft_eV": 0.47, "difference_as_percent_of_the_gap": 0.4}, "(0/−1)": {"VASP_eV": 1.08, "dft_eV": 1.06, "difference_as_percent_of_the_gap": -0.6}}, "formation_energy_from_the_elements_in_mid_gap": {"VASP_eV": 2.09, "dft_eV": 2.1, "difference_as_percent": 0.3}, "search_by_charge": {"+1": "It found no state more than 0.05 eV lower.", "0": "It found no state more than 0.05 eV lower.", "−1": "It found no state more than 0.05 eV lower."}}, "g0w0": {"method": "Our DFT code ran G₀W₀ from r²SCAN, without spin–orbit coupling, on the host's own cell, with a k-mesh of 3×3×3, and on the defect's closed shells, with the supercell's 48 sites and one k-point. A closed shell's quasiparticle gives the level with the atoms held, and our own code corrects that for the cell's size, taking its charge as a point. VASP's energy of the relaxation that follows is added where an electron leaves, and subtracted where one arrives. A level that takes several electrons at once is the mean of its steps. These levels weren't converged in the cell's size or checked against measurements, and a d or f level can depend strongly on the functional from which G₀W₀ starts.", "host's_gap_eV": 2.62, "levels": {"(+1/0)": {"r²SCAN's_level_as_percent_of_HSE06's_gap": 20, "G₀W₀'s_level_above_its_valence_band_eV": 0.54, "as_percent_of_its_gap": 21, "steps": [{"from_charge": 1, "to_charge": 0, "G₀W₀'s_level_with_the_atoms_held_eV": 0.61, "r²SCAN's_relaxation_energy_eV": 0.14, "change_in_a_larger_supercell_eV": 0.07}]}, "(0/−1)": {"r²SCAN's_level_as_percent_of_HSE06's_gap": 47, "G₀W₀'s_level_above_its_valence_band_eV": 1.1, "as_percent_of_its_gap": 42, "steps": [{"from_charge": -1, "to_charge": 0, "G₀W₀'s_level_with_the_atoms_held_eV": 0.79, "r²SCAN's_relaxation_energy_eV": 0.2, "change_in_a_larger_supercell_eV": 0.12}]}}}}, "HSE06": {"method": {"name": "HSE06 supercell at one k-point, with the atoms relaxed from where r²SCAN left them after a search in PBEsol, and corrected for its size, with r²SCAN's changes of energy in a larger supercell of 96 atoms", "program": "Our DFT code, after the semilocal runs in VASP 6.6.1, with our own scripts for the search, the relaxations and the size correction", "known_error": "As it's run here, 22 levels of single acceptors were 0.12 eV from measured ones on average, or 29% of their mean depth. It gave no value for 2 more, which may be the harder ones. The tests of the method as it's run here weren't blind: the calculation, and our rules for which values count, were refined after results on those cases had been seen, though nothing was fitted to them."}, "values": {"host_band_gap_eV": 2.31, "stable_charges": [1, 0, -1], "transition_levels": [{"charges": "+1/0", "above_valence_band_eV": 0.44, "below_conduction_band_eV": 1.87}, {"charges": "0/-1", "above_valence_band_eV": 0.94, "below_conduction_band_eV": 1.36}], "capture_of_a_carrier": {"charge_before": 0, "captures": "electron", "zero_phonon_line_eV": 1.36, "relaxation_energy_eV": 0.29, "mean_phonon_energy_meV": 26, "huang_rhys_factor": null, "classical_barrier_to_nonradiative_capture_eV": 0.98, "emission_peak_if_radiative_eV": 1.07, "emission_width_at_300_K_eV": 0.3}}}, "DD-RSH-CAM": {"method": {"name": "DD-RSH-CAM supercell at one k-point, with the atoms relaxed from where r²SCAN left them after a search in PBEsol, and corrected for its size, with r²SCAN's changes of energy in a larger supercell of 96 atoms", "program": "Our DFT code, after the semilocal runs in VASP 6.6.1, with our own scripts for the search, the relaxations and the size correction", "known_error": "As it's run here, 20 levels of single acceptors were 0.53 eV from measured ones on average, or 122% of their mean depth, and mostly too deep. We count that as a miss. It gave no value for 4 more, which may be the harder ones. The tests of the method as it's run here weren't blind: the calculation, and our rules for which values count, were refined after results on those cases had been seen, though nothing was fitted to them."}, "values": {"host_band_gap_eV": 2.46, "stable_charges": [1, 0, -1], "transition_levels": [{"charges": "+1/0", "above_valence_band_eV": 0.56, "below_conduction_band_eV": 1.9}, {"charges": "0/-1", "above_valence_band_eV": 1.09, "below_conduction_band_eV": 1.37}], "capture_of_a_carrier": {"charge_before": 0, "captures": "electron", "zero_phonon_line_eV": 1.37, "relaxation_energy_eV": 0.29, "mean_phonon_energy_meV": 26, "huang_rhys_factor": null, "classical_barrier_to_nonradiative_capture_eV": 1.0, "emission_peak_if_radiative_eV": 1.08, "emission_width_at_300_K_eV": 0.3}}}}, "formation_energy_from_the_elements_in_mid_gap": {"about": "The guest comes from its element at 0 K, and any atom that it replaces returns to its own, so no compound limits their chemical potentials. The Fermi level is in the middle of HSE06's gap, and each method has its own lowest charge there. The elements have r²SCAN's structures and magnetic orders in each method, but for weak moments and moves worth under 0.05 eV, and any change that r²SCAN found in a larger supercell is added in each. Unless it's noted otherwise, the r²SCAN and rev-vdW-DF2 values are VASP's, shifted by our DFT code's difference from it on single points in r²SCAN. The HSE06 value comes from the same code and supercells as its levels, with no dispersion forces. The rev-vdW-DF2 value comes from single points in VASP on r²SCAN's structures and spins, at each charge within 0.5 eV of the lowest in r²SCAN. HSE06's and rev-vdW-DF2's formation energies haven't been checked against measurements.", "r²SCAN": {"program": "VASP, shifted towards our DFT code", "charge": -1, "energy_eV": 2.1}, "HSE06": {"program": "our DFT code", "charge": -1, "energy_eV": 2.19, "by_charge_with_fermi_level_at_valence_band_top_eV": {"+1": 1.97, "0": 2.4, "−1": 3.35}}, "rev-vdW-DF2": {"program": "VASP, shifted towards our DFT code", "charge": -1, "energy_eV": 2.0}, "agreement": {"on_the_sign": "they agree", "spread_eV": 0.19, "spread_as_percent_of_the_mean_size": 9}}, "explaining_quantities": {"about": "These are for the first supercell, and the charges that came out stable, except those whose energy is only an estimate. Each functional relaxes from the last one's structure, and stops once it's predicted to gain under 8 meV more (16 in r²SCAN, after its first step), so distances may be a few hundredths of an Å off its own minimum, or still the last one's. One k-point can split bonds that should be equal, by as much as 6% for a soft centre in a narrow gap, and so a splitting of that size doesn't show a real distortion. A guest's move off its site may be false too. Orbitals are Kohn–Sham ones at the supercell's one k-point, which misses the band edges, and count from that functional's own valence-band top with no correction for the cell's charge, so they aren't transition levels. The nearest atoms needn't all be bonded.", "host_band_edges_on_r²SCAN's_structure_with_the_mean_potentials_aligned": {"r²SCAN": {"valence_band_top_eV": 0.0, "conduction_band_bottom_eV": 1.94}, "HSE06": {"valence_band_top_eV": -0.29, "conduction_band_bottom_eV": 2.02}}, "host_static_permittivity_in_r²SCAN_principal_values": [10.0, 10.0, 10.0], "r²SCAN": {"moments_and_shares": "within VASP's atomic spheres", "nearest_atoms_of_the_replaced_atom_Å": {"P": [2.37, 2.37, 2.37, 2.37]}, "by_charge": {"+1": {"is_settled": false, "nearest_atoms_Å": {"P": [2.8, 2.8, 3.03, 3.04]}, "guest_off_its_site_Å": 0.83, "largest_move_of_a_host_atom_Å": 0.84, "the_cell's_moment_μB": 0, "highest_filled_orbital": {"eV": -0.13, "percent_on_the_guest": 6}, "lowest_empty_orbital": {"eV": 0.31, "percent_on_the_guest": 9}}, "0": {"nearest_atoms_Å": {"P": [2.86, 2.86, 3.01, 3.01]}, "guest_off_its_site_Å": 0.68, "largest_move_of_a_host_atom_Å": 0.85, "the_cell's_moment_μB": 1, "moment_on_the_guest_μB": 0.04, "highest_filled_orbital": {"eV": 0.18, "percent_on_the_guest": 8}, "lowest_empty_orbital": {"eV": 0.74, "percent_on_the_guest": 10}}, "-1": {"nearest_atoms_Å": {"P": [2.9, 2.9, 2.95, 2.96]}, "guest_off_its_site_Å": 0.39, "largest_move_of_a_host_atom_Å": 0.77, "the_cell's_moment_μB": 0, "highest_filled_orbital": {"eV": 0.45, "percent_on_the_guest": 9}, "lowest_empty_orbital": {"eV": 2.42, "percent_on_the_guest": 2}}}}, "HSE06": {"moments_and_shares": "Hirshfeld's and Voronoi's, in our DFT code", "nearest_atoms_of_the_replaced_atom_Å": {"P": [2.37, 2.37, 2.37, 2.37]}, "by_charge": {"+1": {"nearest_atoms_Å": {"P": [2.86, 2.86, 2.96, 2.97]}, "guest_off_its_site_Å": 0.76, "largest_move_of_a_host_atom_Å": 0.87, "the_cell's_moment_μB": 0, "highest_filled_orbital": {"eV": -0.26, "percent_on_the_guest": 6}, "lowest_empty_orbital": {"eV": 0.92, "percent_on_the_guest": 8}}, "0": {"nearest_atoms_Å": {"P": [2.85, 2.85, 2.97, 2.97]}, "guest_off_its_site_Å": 0.66, "largest_move_of_a_host_atom_Å": 0.84, "the_cell's_moment_μB": 1, "moment_on_the_guest_μB": 0.09, "highest_filled_orbital": {"eV": 0.14, "percent_on_the_guest": 9}, "lowest_empty_orbital": {"eV": 1.06, "percent_on_the_guest": 7}}, "-1": {"nearest_atoms_Å": {"P": [2.88, 2.88, 2.93, 2.93]}, "guest_off_its_site_Å": 0.35, "largest_move_of_a_host_atom_Å": 0.72, "the_cell's_moment_μB": 0, "highest_filled_orbital": {"eV": 0.37, "percent_on_the_guest": 7}, "lowest_empty_orbital": {"eV": 2.81, "percent_on_the_guest": 1}}}}, "DD-RSH-CAM": {"moments_and_shares": "Hirshfeld's and Voronoi's, in our DFT code", "nearest_atoms_of_the_replaced_atom_Å": {"P": [2.38, 2.38, 2.38, 2.38]}, "by_charge": {"+1": {"nearest_atoms_Å": {"P": [2.85, 2.86, 2.95, 2.96], "Al": [3.56]}, "guest_off_its_site_Å": 0.78, "largest_move_of_a_host_atom_Å": 0.86, "the_cell's_moment_μB": 0, "highest_filled_orbital": {"eV": -0.26, "percent_on_the_guest": 7}, "lowest_empty_orbital": {"eV": 1.15, "percent_on_the_guest": 8}}, "0": {"nearest_atoms_Å": {"P": [2.85, 2.85, 2.98, 2.99]}, "guest_off_its_site_Å": 0.68, "largest_move_of_a_host_atom_Å": 0.84, "the_cell's_moment_μB": 1, "moment_on_the_guest_μB": 0.09, "highest_filled_orbital": {"eV": 0.16, "percent_on_the_guest": 6}, "lowest_empty_orbital": {"eV": 1.32, "percent_on_the_guest": 7}}, "-1": {"nearest_atoms_Å": {"P": [2.88, 2.88, 2.93, 2.93]}, "guest_off_its_site_Å": 0.36, "largest_move_of_a_host_atom_Å": 0.72, "the_cell's_moment_μB": 0, "highest_filled_orbital": {"eV": 0.41, "percent_on_the_guest": 8}, "lowest_empty_orbital": {"eV": 2.98, "percent_on_the_guest": 1}}}}}, "structure": {"host": {"relaxed_in": "r²SCAN", "relaxed_by": "our DFT code", "cell": {"a": 5.473}, "sites": [["Ga", "1a", 0, 0, 0], ["Al", "3c", 0, 0.5, 0.5], ["P", "4e", 0.2502, 0.2502, 0.2502]], "starting_structure": "an ordered model of a disordered alloy, made by putting other elements into a structure from the Materials Project or the Crystallography Open Database and relaxing it with the learned potential PET-OMat"}, "defect_in_r²SCAN": {"supercell_vectors_Å": [[-5.473, -5.473, 5.473], [-5.473, 5.473, 5.473], [-5.473, 0.0, -10.945]], "the_16_nearest_atoms_from_the_guest_by_charge_Å": {"+1, not settled": [["P", 0.98, 1.87, 1.84], ["P", 0.9, -1.86, -1.89], ["P", -2.24, 1.42, -1.48], ["P", -2.27, -1.48, 1.37], ["Al", 2.02, -0.01, 2.87], ["Al", 1.99, -2.9, -0.04], ["Al", 2.01, -0.02, -2.92], ["Al", 2.03, 2.91, -0.03], ["P", 3.21, -1.36, 1.32], ["P", 3.22, 1.32, -1.36], ["Al", -0.91, -2.76, 2.72], ["Al", -0.88, 2.75, -2.79], ["Al", -0.89, 2.85, 2.82], ["Al", -0.93, -2.88, -2.92], ["P", 0.54, -1.4, 4.06], ["P", 0.51, -4.11, 1.34]], "0": [["P", 1.15, 1.84, 1.86], ["P", 1.08, -1.89, -1.86], ["P", -2.16, 1.44, -1.51], ["P", -2.16, -1.55, 1.42], ["Al", 2.17, -0.02, 2.87], ["Al", 2.17, 2.86, 0.0], ["Al", 2.16, -0.07, -2.88], ["Al", 2.15, -2.91, -0.04], ["P", 3.37, 1.3, -1.33], ["P", 3.37, -1.39, 1.34], ["Al", -0.73, 2.73, -2.79], ["Al", -0.75, -2.81, 2.74], ["Al", -0.72, 2.82, 2.82], ["Al", -0.73, -2.9, -2.89], ["P", 0.68, 1.3, -4.09], ["Al", -3.43, -0.08, 2.67]], "-1": [["P", 1.81, 1.36, 1.81], ["P", -1.78, 1.41, -1.81], ["P", -1.51, -2.0, 1.57], ["P", 1.58, -1.99, -1.52], ["Al", -2.8, 2.45, -0.02], ["Al", 0.0, 2.45, -2.82], ["Al", 0.07, 2.44, 2.86], ["Al", 2.87, 2.43, 0.07], ["Al", -2.75, -0.46, 2.77], ["Al", 2.82, -0.45, -2.72], ["Al", -2.79, -0.39, -2.81], ["Al", 2.85, -0.39, 2.85], ["P", -1.3, 3.69, 1.35], ["P", 1.37, 3.69, -1.31], ["Al", -2.74, -3.19, 0.05], ["Al", 0.06, -3.2, -2.76]]}}}, "notes": {"on all the methods": ["Charges from +3 to −1 were calculated, in a supercell of 48 atoms whose images lie 9.5 Å apart. There, at one mean-value k-point, away from Γ, VASP relaxed 69 defect structures with PBEsol, and then, with r²SCAN, the best at each charge that the defect held. A relaxation stops, often at its first step in the second functional, once it is predicted to gain under 4 meV more in the first or 8 meV in the second (16 after its first step), and that gain is counted. One that runs out of steps may have up to 50 meV left. The size correction (after Kumagai and Oba) uses a static permittivity of 10.0. Of the structures in PBEsol, 40 began from random distortions, at charges of +2, +1, 0 and −1. Where PBEsol left other forms near the best there, the lowest few were relaxed in r²SCAN too. Last, ten in PBEsol began from the best structure of a nearby charge. That stage found no clearly lower state that is counted. Since the first supercell's size can decide between close structures, two more of them, at a charge of −1, were relaxed in r²SCAN in a larger one too. No clearly lower state came of that. Afterwards the best structure was relaxed again in r²SCAN with another net moment: 2 μB at +3, 1 μB at +2 and 2 μB at +1. Such starting structures were picked by the spins that a hybrid or a second code had found in a first pass, by close d orbitals, or by the next charge's new spin. That gave a lower state, in the first supercell by 0.35 eV at +2 (from 3 to 1 μB).", "This Ba has no valence electron left to give once the defect's charge is −1, so at +1 the further holes are on the host's atoms.", "Only the nearest neighbours are listed, so longer bonds may be left out.", "Every value leaves out spin–orbit coupling, which in r²SCAN narrows the host's gap by 0.02 eV (1%).", "The host was relaxed with its symmetry kept. On a coarser k-mesh that both codes took, VASP's gap with the supercell's PAW files differs from our DFT code's in HSE06 by +0.003 eV (+0.1%), and in DD-RSH-CAM by +0.009 eV (+0.4%).", "DD-RSH-CAM's share of exact exchange comes from the electronic permittivity in r²SCAN, and wasn't made self-consistent. Fitted to the screening in the random-phase approximation on r²SCAN's bands, its inverse range is 1.24 Å⁻¹.", "The search can still miss a lower structure. In 91 settled defects of a random sample, twelve further random starting structures at each charge that they held lowered the least energy at some Fermi level by over 0.1 eV in 11, in r²SCAN's first supercell. The median of those falls was 0.4 eV (17% of the gap), and the largest 1.9 eV. Counting unstable charges too, 27 of 424 states fell by over 0.1 eV. This record's values include no such further random structures.", "To scale any error here, 0.1 eV is 4.3% of this crystal's gap in HSE06. The tests and other runs of ours that the methods' notes cite mostly used earlier builds of the programs."], "on r²SCAN": ["Aligned by the mean electrostatic potential, HSE06's valence-band top lies 0.29 eV below r²SCAN's, and its conduction-band bottom 0.08 eV above r²SCAN's, whose gap is 1.94 eV with the supercell's settings. Unless it is said below, a deep level stays put while those edges move, so its depth changes by that edge's shift.", "With r²SCAN, VASP also relaxed the states that are stable or nearly so in a larger supercell, of 96 atoms whose images lie 13.4 Å apart, and corrected them likewise. That changed their energies by −0.04 eV at +1, +0.03 eV at 0, +0.05 eV at 0 with the hole trapped and +0.15 eV at −1. One more state was run in that cell, but at a charge of +2, a carrier that was held in the first cell didn't stay localised there by our test, which can be too strict, so its energy is less sure. The results include those changes, while the structures and the relaxation that follows a capture are the first cell's. Any other charge takes the change of the nearest one that was repeated without a trapped carrier. Counting from the valence-band top, the first cell alone gave (+1/0) at 0.38 eV; (0/−1) at 0.96 eV. A still larger cell might move (0/−1) and the formation energy by up to as much again, either way.", "At a charge of −1, it has 4 P at 2.90 to 2.96 Å, where Ga had 4 P at 2.37 Å, and lies 0.4 Å off the site, and 2 P atoms have moved 0.7 to 0.8 Å away from the defect's site. At a charge of 0, with one unpaired electron and 61% of the atoms' spin on two P, it has 4 P at 2.86 to 3.01 Å, where Ga had 4 P at 2.37 Å, and lies 0.7 Å off the site, and 2 P atoms have moved 0.8 to 0.9 Å away from the defect's site. At a charge of +1, it has 4 P at 2.80 to 3.04 Å, where Ga had 4 P at 2.37 Å, and lies 0.8 Å off the site, and 2 P atoms have moved 0.8 Å away from the defect's site.", "These energies put the crystal 3 meV per atom above its competing phases of other formulas, which is within the functional's error, so it is taken as level with them, which narrows the chemical potentials' range or fixes them.", "The atoms then move, by 6.0 amu^½ Å in mass-weighted distance, and give 0.30 eV to phonons, so the emission peaks at 0.93 eV. Of that relaxation, 0.06 eV is the correction for the cell's size, mostly for the ions' polarisation beyond it. The motion and its forces are only those within the cell. By the forces that set off that motion, the phonons' mean energy is 25 meV, and so the Huang–Rhys factor is 12. That makes the band 0.20 eV wide at half its height in the cold, and 0.30 eV at 300 K. The two states' parabolas cross 0.72 eV up, which is the classical barrier to capture without light. Any error in HSE06's gap passes into these energies. Stiff modes rule the phonons' mean energy, so the Huang–Rhys factor is a lower bound. In our tests of an earlier version of this method in GaN, emission peaks were 0.15 to 0.9 eV too low, or 4 to 26% of its gap.", "The spin isn't settled, since in the first supercell, with two unpaired electrons the charge of +1 lies only about 0.02 eV higher than with none.", "With the Fermi level at the valence-band top, the formation energy is 5.13 eV at a charge of +3. By these runs that charge is never stable, and in a larger cell the defect may not keep it.", "The supercell's shape and volume were held, and the strain around this Ba reaches its images, so the formation energies may be too high or too low.", "The chemical potentials rest on energies at 0 K in r²SCAN, by our DFT code, of the elements, the host and any competing phases, each relaxed within its symmetry and searched for lower magnetic states in small cells. Those phases were picked from lists of known and predicted crystals by earlier calculations and learned potentials' estimates, so one may have been missed. Unmeasured cells that seem to be only the host with a little of the guest weren't counted."], "on HSE06": ["Our DFT code then relaxed the perfect cell and nine of the defect's structures in HSE06, on the same lattice. The perfect cell's atoms hardly moved. The valence-band top and the gap of 2.31 eV are HSE06's by our DFT code for the crystal's own cell, whose atoms were relaxed likewise, but on a k-mesh and with its symmetry kept. That hardly changed the gap.", "At each structure's end our DFT code searched for a lower electronic state, with the net spin free. The atoms were held in that search, so it can miss a state that is lower only once they have moved. At a charge of +3 the state that counts is that search's, with opposed moments and no net spin, and lies 0.07 eV below the state with no net spin from which the search began, which is part of its gain on relaxing. At a charge of +1 the state that counts is that search's, with opposed moments and no net spin, and lies 0.13 eV below the state with no net spin from which the search began, which is part of its gain on relaxing.", "With r²SCAN, VASP also relaxed the states that are stable or nearly so in a larger supercell, of 96 atoms whose images lie 13.4 Å apart, and corrected them likewise. That changed their energies by −0.04 eV at +1, +0.03 eV at 0 and +0.15 eV at −1. One more state was run in that cell, but at a charge of +2, a carrier that was held in the first cell didn't stay localised there by our test, which can be too strict, so its energy is less sure. HSE06 wasn't run in that cell, and its energies at those charges are given the same changes. A still larger cell might move a level by up to as much again, either way. Any other charge takes the change of the nearest one that was repeated without a trapped carrier. Where its own hole is spread and not trapped, that state takes the change of the one without it.", "As the Fermi level rises through the gap, the defect's charge goes from +1 to 0, then −1. (+1/0) lies 0.44 eV above the valence-band top and 1.87 eV below the conduction-band bottom. (0/−1) lies 0.94 eV above the valence-band top and 1.36 eV below the conduction-band bottom.", "Counting from the valence-band top, the study from r²SCAN's energies, in the same gap, has (+1/0) at 0.46 eV; (0/−1) at 1.08 eV.", "At a charge of −1, it has 4 P at 2.88 to 2.93 Å, where Ga had 4 P at 2.37 Å, and lies 0.3 Å off the site, and 2 P atoms have moved 0.7 Å away from the defect's site. At a charge of 0, with one unpaired electron and 55% of the atoms' spin on two P, it has 4 P at 2.85 to 2.97 Å, where Ga had 4 P at 2.37 Å, and lies 0.7 Å off the site, and 2 P atoms have moved 0.8 Å away from the defect's site. At a charge of +1, it has 4 P at 2.86 to 2.97 Å, where Ga had 4 P at 2.37 Å, and lies 0.8 Å off the site, and 2 P atoms have moved 0.8 to 0.9 Å away from the defect's site.", "The defect's own relaxation in HSE06 gained 0.09 eV at +3, 0.01 eV at +2, 0.15 eV at +1, 0.02 eV at 0 and 0.02 eV at −1.", "At a charge of 0 the defect can capture an electron from the conduction-band bottom, which frees 1.36 eV. The atoms then move, by 5.9 amu^½ Å in mass-weighted distance, and give 0.29 eV to phonons, so the emission peaks at 1.07 eV. Of that relaxation, 0.06 eV is the correction for the cell's size, mostly for the ions' polarisation beyond it. The motion and its forces are only those within the cell. By the forces that set off that motion, the phonons' mean energy is 26 meV. That makes the band 0.21 eV wide at half its height in the cold, and 0.30 eV at 300 K. The two states' parabolas cross 0.98 eV up, which is the classical barrier to capture without light. Any error in HSE06's gap passes into these energies. Stiff modes rule the phonons' mean energy, and far softer ones the atoms' motion, so that Huang–Rhys factor can't be trusted. This hybrid's light, as it's calculated here, wasn't checked against measurement.", "The search can miss holes that are trapped on separate anions, and the hybrid was given a further start for them only where its notes say so, on one choice of atoms. So a state with several holes may lie lower than any here, by some tenths of an eV or more, which would move or add levels on the valence band's side."], "on DD-RSH-CAM": ["Our DFT code then relaxed the perfect cell and nine of the defect's structures in DD-RSH-CAM, on the same lattice. The perfect cell's atoms moved by up to 0.01 Å, which gained 0.01 eV, and the defect's structures were given the same moves beforehand. The valence-band top and the gap of 2.46 eV are DD-RSH-CAM's by our DFT code for the crystal's own cell, whose atoms were relaxed likewise, but on a k-mesh and with its symmetry kept. That widened the gap by 0.01 eV. DD-RSH-CAM's share of exact exchange falls from 100% at short range to 13% at long range, which is the inverse of the crystal's electronic permittivity, and is half way between at 0.4 Å.", "At each structure's end our DFT code searched for a lower electronic state, with the net spin free. The atoms were held in that search, so it can miss a state that is lower only once they have moved. At a charge of +3 the state that counts is that search's, with opposed moments and no net spin, and lies 0.06 eV below the state with no net spin from which the search began, which is part of its gain on relaxing. At a charge of +1 the state that counts is that search's, with opposed moments and no net spin, and lies 0.11 eV below the state with no net spin from which the search began, which is part of its gain on relaxing.", "With r²SCAN, VASP also relaxed the states that are stable or nearly so in a larger supercell, of 96 atoms whose images lie 13.4 Å apart, and corrected them likewise. That changed their energies by −0.04 eV at +1, +0.03 eV at 0 and +0.15 eV at −1. One more state was run in that cell, but at a charge of +2, a carrier that was held in the first cell didn't stay localised there by our test, which can be too strict, so its energy is less sure. DD-RSH-CAM wasn't run in that cell, and its energies at those charges are given the same changes. A still larger cell might move a level by up to as much again, either way. Any other charge takes the change of the nearest one that was repeated without a trapped carrier. Where its own hole is spread and not trapped, that state takes the change of the one without it.", "As the Fermi level rises through the gap, the defect's charge goes from +1 to 0, then −1. (+1/0) lies 0.56 eV above the valence-band top and 1.90 eV below the conduction-band bottom. (0/−1) lies 1.09 eV above the valence-band top and 1.37 eV below the conduction-band bottom.", "Counting from the valence-band top, the study from r²SCAN's energies, in HSE06's gap of 2.3 eV, has (+1/0) at 0.46 eV; (0/−1) at 1.08 eV.", "At a charge of −1, it has 4 P at 2.88 to 2.93 Å, where Ga had 4 P at 2.38 Å, and lies 0.4 Å off the site, and 2 P atoms have moved 0.7 Å away from the defect's site. At a charge of 0, with one unpaired electron and 56% of the atoms' spin on two P, it has 4 P at 2.85 to 2.99 Å, where Ga had 4 P at 2.38 Å, and lies 0.7 Å off the site, and 2 P atoms have moved 0.8 Å away from the defect's site. At a charge of +1, it has 4 P at 2.85 to 2.96 Å, where Ga had 4 P at 2.38 Å, and lies 0.8 Å off the site, and 2 P atoms have moved 0.8 to 0.9 Å away from the defect's site.", "The defect's own relaxation in DD-RSH-CAM gained 0.08 eV at +3, 0.01 eV at +2, 0.14 eV at +1, 0.03 eV at 0 and 0.03 eV at −1.", "At a charge of 0 the defect can capture an electron from the conduction-band bottom, which frees 1.37 eV. The atoms then move, by 5.9 amu^½ Å in mass-weighted distance, and give 0.29 eV to phonons, so the emission peaks at 1.08 eV. Of that relaxation, 0.06 eV is the correction for the cell's size, mostly for the ions' polarisation beyond it. The motion and its forces are only those within the cell. By the forces that set off that motion, the phonons' mean energy is 26 meV. That makes the band 0.20 eV wide at half its height in the cold, and 0.30 eV at 300 K. The two states' parabolas cross 1.00 eV up, which is the classical barrier to capture without light. Any error in DD-RSH-CAM's gap passes into these energies. Stiff modes rule the phonons' mean energy, and far softer ones the atoms' motion, so that Huang–Rhys factor can't be trusted. This hybrid's light, as it's calculated here, wasn't checked against measurement.", "The search can miss holes that are trapped on separate anions, and the hybrid was given a further start for them only where its notes say so, on one choice of atoms. So a state with several holes may lie lower than any here, by some tenths of an eV or more, which would move or add levels on the valence band's side."]}, "run_times": ["HSE06 single point, with a search for lower states, in our DFT code, 2 runs (48 atoms): 61 to 62 s each on 8 vCPUs (AMD EPYC, Intel Xeon).", "HSE06 relaxation, with a search for lower states, in our DFT code, 11 runs (48 atoms): 26 to 786 s each on 8 vCPUs (AMD EPYC, Intel Xeon).", "HSE06 band edges of the host in our DFT code (8 atoms): 6 s on 16 vCPUs (AMD EPYC).", "HSE06 relaxation of the host's own cell in our DFT code (8 atoms): 13 s on 8 vCPUs (AMD EPYC).", "HSE06 band edges of the host in our DFT code (8 atoms): 11 s on 8 vCPUs (AMD EPYC).", "DD-RSH-CAM single point, with a search for lower states, in our DFT code, 2 runs (48 atoms): 37 to 70 s each on 8 vCPUs (AMD EPYC).", "DD-RSH-CAM relaxation, with a search for lower states, in our DFT code, 11 runs (48 atoms): 40 to 1,497 s each on 8 vCPUs (AMD EPYC, Intel Xeon).", "DD-RSH-CAM band edges of the host in our DFT code (8 atoms): 5 s on 16 vCPUs (AMD EPYC).", "DD-RSH-CAM relaxation of the host's own cell in our DFT code (8 atoms): 17 s on 8 vCPUs (AMD EPYC).", "DD-RSH-CAM band edges of the host in our DFT code (8 atoms): 25 s on 8 vCPUs (Intel Xeon).", "HSE06 single point of a reference in our DFT code, 2 runs (1 to 4 atoms): 9 to 23 s each on 8 vCPUs (AMD EPYC).", "r²SCAN single point, with a search for lower states, in our DFT code, 4 runs (48 atoms): 26 to 123 s each on 8 vCPUs (AMD EPYC, Intel Xeon).", "r²SCAN single point of a reference in our DFT code, 2 runs (1 to 4 atoms): 6 s each on 8 vCPUs (AMD EPYC, Intel Xeon).", "G₀W₀ of the host in our DFT code (8 atoms): 7 s on 16 vCPUs (AMD EPYC).", "G₀W₀ of a doped supercell in our DFT code, 2 runs (48 atoms): 33 s each on 16 vCPUs (AMD EPYC, Intel Xeon)."]}